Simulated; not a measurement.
{"formula": "Zr2NiPdAg2In2", "space_group": "P-4m2", "property": "optical response and colour of a metal", "method": {"name": "r²SCAN", "program": "dft", "known_error": "In our tests on 21 metals, its reflectance near 633 nm missed the measured one by 4 percentage points in the median, but by 19 to 28 in copper, TiN and AuAl₂, and in an earlier test by 38 in VN."}, "notes": ["The spectrum is that of independent particles, without local fields or spin–orbit coupling. The free electrons' damping isn't calculated, but taken as 0.1 eV. The transitions between bands are smeared by 0.1 eV, and their lifetimes, which would smooth peaks and dips, are left out.", "A reflectance is a flat surface's at normal incidence, and the colour is that of its mirror reflection in daylight. They and ε are means over polarisations. The film is free-standing and has that mean ε, and the sunlight is AM1.5G. The sphere is far smaller than the wavelength, and a value for a range is a mean over photon energy. The dip is the lowest clear local minimum from 390 to 750 nm, and its place is only rough.", "r²SCAN puts the filled d bands of Ag too high, so any transitions from them begin too low, in a true metal by some tenths of an eV.", "The lowest plasmon is taken as the first energy at which ε₁ rises through zero with an ε₂ under 2, or under 5 if that zero is sharp. The strongest peak of energy loss can lie far higher. Over 8 eV ε₁ often grazes zero, so the plasmon can be many eV wide, and another zero could have counted. Its energy hasn't been tested against measurement."], "values": {"unscreened_plasma_energy_of_free_electrons_eV": 3.53, "least_unscreened_plasma_energy_over_polarisations_eV": 3.43, "polarisation_of_plasmon_and_onset": "none, as they are those of the mean ε", "lowest_plasmon_eV": 12.85, "interband_onset_eV": null, "reflectance_percent": {"450 nm": 44, "550 nm": 42, "633 nm": 43, "650 nm": 44}, "permittivity_at_633_nm": {"ε1": 3.6, "ε2": 13}, "dip_in_reflectance": {"wavelength_nm": 420, "reflectance_percent": 41}, "interband_ε2": {"0.5 eV": 21, "0.75 eV": 33, "1 eV": 33, "1.25 eV": 26, "1.5 eV": 21, "2 eV": 13, "3 eV": 13, "5 eV": 11}, "colour_CIELAB": {"L*": 71, "a*": -1, "b*": -1, "C*": 1}, "sunlight_absorbed_by_an_opaque_piece_percent": 49, "daylight_through_a_10_nm_film_percent": 31, "width_of_hyperbolic_range_eV": 0.0, "absorption_of_a_small_sphere_in_water_um2_per_um3": {"400 to 700 nm": 14, "700 to 1350 nm": 6.0}, "mean_interband_ε2_from_800_to_2500_nm": 28}, "structure": {"cell": {"a": 4.636, "c": 6.669}, "sites": [["Zr", "2g", 0, 0.5, 0.241], ["Ni", "1a", 0, 0, 0], ["Pd", "1c", 0.5, 0.5, 0.5], ["Ag", "1b", 0.5, 0.5, 0], ["Ag", "1d", 0, 0, 0.5], ["In", "2g", 0, 0.5, 0.7552]], "relaxed_in": "r²SCAN", "starting_structure": "a calculated one from the Open Quantum Materials Database"}, "ground_state": {"method": "r²SCAN", "program": "dft", "energy_above_hull_meV_per_atom": 77, "magnetic_order": "none"}, "notes_on_the_results": {"notes": ["The free electrons' plasma energy is 3.53 eV (3.6 across c and 3.4 along c). The mean ε₁ first rises through zero at 0.52 eV, but with an ε₂ of 31 that is too damped to count as a plasmon. The lowest zero that is sharp, or has little loss, is the plasmon at 12.85 eV.", "Up to 8 eV, the mean ε₂ of the transitions between bands has local peaks of 35 at 0.9 eV and 17 at 3.7 eV. It is already over 1 at 0.3 eV, the lowest energy that is looked at, so no onset is given. A clear window, in which it stays under 1 just above the plasmon, is looked for only where the plasmon lies under 5 eV.", "The absorption of a small sphere of it in water has no strong, clear peak between 0.5 and 5 eV, but rises to 47 μm² per μm³ by 5 eV. The sphere's plasmon needs ε₁ near −3.5 and a small ε₂.", "From 3.75 eV to 3.83 eV, ε₁ is negative for one polarisation and positive for another. But to count as hyperbolic it has to be larger in size than ε₂ in both, and no such range is 0.05 eV wide. Within that stretch it comes nearest at 3.78 eV, where ε is 0.95 + 17i across c and −0.82 + 17i along c."]}, "run_times": {"this_property": ["r²SCAN single point with independent-particle optics (8 atoms, 392 k-points, 196-point k-mesh for the optics, 127 bands, k·p interpolation between the k-points): 76 s on 4 vCPUs (AMD EPYC)."]}}